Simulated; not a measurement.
{"formula": "C20H16Cl2N4O8Pt", "space_group": "P-1", "property": "Bader charges", "method": {"name": "r²SCAN+rVV10, with Bader's analysis of the density", "program": "our DFT code", "known_error": "In our tests on over 100 crystals, our DFT code's and VASP's mean charges of an element differed by 0.01 e in the median, and by about 0.3 e at most, in perchlorates, where our DFT code's match a calculation with all the electrons."}, "notes": ["Sites are numbered by element in the order of the structure's list, and are given only where an element's atoms differ by 0.05 e or more.", "A Bader charge is not an oxidation state: in a salt it's usually smaller, and in an alloy it also counts how the atoms share the space.", "Our own script averages the atoms' charges, and gives any maximum of the density on a bond between two like atoms of a non-metal or metalloid to those atoms.", "The values leave out spin–orbit coupling.", "The remaining notes are on the crystal's structure and ground state.", "In a crystal of molecules, the gap in r²SCAN+rVV10 was typically 35 to 45% narrower than by G₀W₀ in our tests.", "With spin–orbit coupling a gap in r²SCAN+rVV10 is usually too narrow, so it needn't be nearer the real one than the gap without."], "structure": {"cell": {"a": 7.684, "b": 8.562, "c": 9.003, "alpha": 73.1, "beta": 86.58, "gamma": 64.17}, "sites": [["N", "2i", 0.1041, 0.8888, 0.8245], ["N", "2i", 0.1983, 0.0952, 0.925], ["H", "2i", 0.0325, 0.6729, 0.8895], ["H", "2i", 0.1133, 0.5963, 0.6424], ["H", "2i", 0.2481, 0.772, 0.4395], ["H", "2i", 0.247, 0.1549, 0.121], ["H", "2i", 0.307, 0.0147, 0.498], ["H", "2i", 0.3766, 0.188, 0.5769], ["H", "2i", 0.4429, 0.3131, 0.9925], ["H", "2i", 0.4989, 0.3419, 0.7124], ["Pt", "1a", 0, 0, 0], ["C", "2i", 0.0857, 0.7504, 0.7979], ["C", "2i", 0.1358, 0.7059, 0.6602], ["C", "2i", 0.1912, 0.9769, 0.7202], ["C", "2i", 0.2119, 0.8036, 0.5485], ["C", "2i", 0.2435, 0.9384, 0.5804], ["C", "2i", 0.2437, 0.0943, 0.777], ["C", "2i", 0.2748, 0.1674, 0.0002], ["C", "2i", 0.3503, 0.1834, 0.6971], ["C", "2i", 0.3861, 0.2543, 0.928], ["C", "2i", 0.4191, 0.2676, 0.7726], ["O", "2i", 0.092, 0.5275, 0.1622], ["O", "2i", 0.2521, 0.5154, 0.3855], ["O", "2i", 0.3311, 0.247, 0.3153], ["O", "2i", 0.4223, 0.4717, 0.1617], ["Cl", "2i", 0.2744, 0.4417, 0.2558]], "relaxed_in": "r²SCAN+rVV10", "starting_structure": "a measured one from the Crystallography Open Database"}, "values": {"mean_charges_e": {"N": -1.26, "H": 0.13, "Pt": 0.85, "C": 0.2, "O": -1.06, "Cl": 3.31}, "charges_of_unlike_sites_e": {"C1": 0.5, "C2": 0.02, "C3": 0.48, "C4": 0.0, "C5": 0.02, "C6": 0.49, "C7": 0.5, "C8": 0.01, "C9": 0.0, "C10": -0.01}, "mean_basin_volumes_Å3": {"N": 11.7, "H": 5.4, "Pt": 24.8, "C": 10.1, "O": 16.6, "Cl": 5.4}}, "ground_state": {"method": "r²SCAN+rVV10", "program": "our DFT code", "energy_above_hull_meV_per_atom": 545, "magnetic_order": "none"}, "run_times": {"this_property": ["Our DFT code, r²SCAN+rVV10 single point with Bader charges (51 atoms, 100 k-points): 35 s on 16 vCPUs (AMD EPYC)."]}}